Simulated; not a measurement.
{"formula": "As4S3", "space_group": "Pnma", "property": "the elastic constants, and the bulk, shear and Young's moduli", "method": {"name": "small strains, starting from the crystal as relaxed in r²SCAN+D3", "program": "our DFT code", "run_in": "r²SCAN+D3", "as_run": ["Our DFT code strained the relaxed crystal, in r²SCAN+D3."], "in_general": "The cell is strained slightly along each independent direction, its atoms are relaxed, and the elastic constants are read from the stresses, in the ground state's own method and magnetic order. The moduli are Hill's means for a dense polycrystal at 0 K. They say how a perfect crystal gives at first, and nothing of when it yields or breaks. Our DFT code, VASP or ABINIT gives the forces and stresses, and our own scripts fit the constants to them. Outside our DFT code they also relax the atoms, and they correct VASP's stress for its cutoff.", "caveats": ["The moduli of chains, molecules or separate atoms can depend strongly on how dispersion forces are treated. In our tests on seven such crystals, rVV10 multiplied r²SCAN's bulk modulus by 1.0 to 2.1, most in a noble gas and least in those with hydrogen bonds.", "Another known form has the same space group, so a measurement may be of that."]}, "notes": ["Our DFT code strained the relaxed crystal, in r²SCAN+D3.", "The moduli of chains, molecules or separate atoms can depend strongly on how dispersion forces are treated. In our tests on seven such crystals, rVV10 multiplied r²SCAN's bulk modulus by 1.0 to 2.1, most in a noble gas and least in those with hydrogen bonds."], "values": {"bulk_modulus_in_GPa": 11, "shear_modulus_in_GPa": 6, "Young's_modulus_in_GPa": 15}, "structure": {"cell": {"a": 9.147, "b": 7.947, "c": 10.202}, "sites": [["As", "4c", 0.0197, 0.25, 0.0723], ["As", "4c", 0.1581, 0.25, 0.5596], ["As", "8d", 0.1488, 0.593, 0.781], ["S", "4c", 0.3965, 0.25, 0.6147], ["S", "8d", 0.1656, 0.0375, 0.4139]], "relaxed_in": "r²SCAN+D3", "starting_structure": "a measured one from the Crystallography Open Database"}, "notes_on_the_results": {"notes": ["Elastic constants in GPa (atoms relaxed under strains of about 1%, x along a and y in the plane of a and b): C₁₁ = 18.9, C₁₂ = 7.8, C₁₃ = 7.1, C₂₂ = 13.8, C₂₃ = 9.9, C₃₃ = 15.5, C₄₄ = 8.6, C₅₅ = 9.4, C₆₆ = 8.0.", "A polycrystal, by Hill's mean: bulk modulus 10.9 GPa, shear modulus 6.0 GPa, Young's modulus 15.2 GPa, Poisson's ratio 0.27."]}, "run_times": {"this_calculation": ["Our DFT code, r²SCAN+D3 relaxation in a fixed cell for the elastic constants, 7 runs (28 atoms, 36 k-points): from 15 s (1 step) to 2.0 min (6 steps) on 16 vCPUs, summing to 7.0 min."]}}